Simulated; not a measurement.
{"formula": "CaNi2Pt3", "space_group": "P6/mmm", "property": "altermagnetism and spin splitting", "method": {"name": "r²SCAN", "program": "dft", "known_error": "Its classing of a given order agreed with a second analysis for all 137 antiferromagnets in our tests, so it is as sure as the calculated order and structure."}, "notes": ["The values leave out spin–orbit coupling."], "caution": "The crystal's structure or ground state is in some doubt; see the notes after the results.", "values": {"is_altermagnet": false, "largest_spin_moment_within_a_sphere_μB": 0.5}, "structure": {"cell": {"a": 5.318, "c": 4.015}, "sites": [["Ca", "1a", 0, 0, 0], ["Ni", "2c", "1/3", "2/3", 0], ["Pt", "3g", 0.5, 0, 0.5]], "relaxed_in": "r²SCAN", "starting_structure": "a calculated one from the Alexandria database"}, "ground_state": {"method": "r²SCAN", "program": "dft", "energy_above_hull_meV_per_atom": 63, "magnetic_order": "antiferromagnetic"}, "notes_on_the_results": {"notes": ["In the calculated order, spins are parallel out to 3.07 Å, and opposed in all of the Ni–Ni pairs at 4.02 Å and in all at 5.05 Å. The real crystal's pattern can be another.", "It isn't an altermagnet, since a translation takes one spin's atoms to the other's, which makes the two spins' bands the same at every k-point. None of the orders that were searched is one.", "The remaining notes are on the crystal's structure and ground state.", "Only some starts reach its moments, and DFT often gives such a metal moments that the real one lacks, so this one's may not be real."]}}